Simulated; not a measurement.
{"formula": "Ca2NiIr3Sn4", "space_group": "P-4m2", "property": "orbital make-up of the electronic states", "method": {"name": "r²SCAN, with Löwdin's projections of the states", "program": "our DFT code", "known_error": "In our tests on 61 crystals, our DFT code and VASP agreed within 0.05 eV on a centre and 1 point on a share nine times in ten, but another choice of orbitals often changes a share by 10 to 60% of itself, and typically moves a centre by 0.1 eV, or by 0.3 for an early metal's d and 0.7 for a metal's p."}, "notes": ["Our DFT code projects the states on free atoms' orbitals, made orthogonal by Löwdin's method, and our own script averages over energy, so counts and shares are approximate.", "A shell's centre is the mean energy of the middle 80% of its filled states, over all its element's atoms, and its marks are the means around their 10% and 90% points. Its count includes its share of the bonds, so a formally empty shell has one too.", "Energies are from the Fermi level, and states are counted down to −12 eV, or −17 for Sn 5s and Sn 5p. A shell may have gaps between its marks, so its centre is a mean and needn't be a level. Weight in a distant band can pull a mark far out, and the centre too.", "Densities of states are of both spins, and are converged to about 5%, except beside narrow peaks and in dips. Those at the Fermi level are averaged over about 0.1 eV, so beside a steep edge they take in its tail.", "The rest of the states lies in shells that aren't named, such as most elements' outer s, or in no orbital, as between the atoms. Most metals' empty p shells aren't projected on, so their neighbours' counts and shares take in part of that weight.", "The empty d shell of Ca is projected on for the shares, and not for the counts.", "The d shell of Ca is wide enough to take in part of the neighbours' states, so its weight at the Fermi level can be too high.", "These states are calculated without spin–orbit coupling, which would split Ir 5d and Sn 5p."], "caution": "The crystal's structure or ground state is in some doubt; see the notes after the results.", "values": {"filled_shells": {"Ni 3d": {"electrons_per_atom": 8.9, "centre_eV": -1.85, "lower_mark_eV": -3.0, "upper_mark_eV": -1.1}, "Ir 5d": {"electrons_per_atom": 8.3, "centre_eV": -2.63, "lower_mark_eV": -4.5, "upper_mark_eV": -1.2}, "Sn 5s": {"electrons_per_atom": 1.4, "centre_eV": -8.08, "lower_mark_eV": -10.1, "upper_mark_eV": -3.3}, "Sn 5p": {"electrons_per_atom": 2.9, "centre_eV": -3.53, "lower_mark_eV": -6.4, "upper_mark_eV": -0.8}}, "states_at_the_fermi_level_per_eV_per_atom": 0.58, "mean_states_per_eV_per_atom_in_ranges_from_the_fermi_level": {"−1.5 to 0 eV": 0.59, "−0.3 to 0 eV": 0.51, "0 to 0.3 eV": 0.59, "0 to 1.5 eV": 0.48}, "shares_at_the_fermi_level_percent": {"Ir 5d": 32, "Sn 5p": 31, "Ca 3d": 14, "Ni 3d": 10, "Sn 5s": 3, "the rest": 10}, "states_at_the_fermi_level_per_eV_per_atom_of_its_element": {"Ca 3d": 0.4, "Ni 3d": 0.58, "Ir 5d": 0.62, "Sn 5s": 0.05, "Sn 5p": 0.45}}, "structure": {"cell": {"a": 4.412, "c": 10.904}, "sites": [["Ca", "2g", 0, 0.5, 0.2429], ["Ni", "1a", 0, 0, 0], ["Ir", "1b", 0.5, 0.5, 0], ["Ir", "2g", 0, 0.5, 0.6354], ["Sn", "1c", 0.5, 0.5, 0.5], ["Sn", "1d", 0, 0, 0.5], ["Sn", "2g", 0, 0.5, 0.8743]], "relaxed_in": "r²SCAN", "starting_structure": "a calculated one from the Alexandria database"}, "ground_state": {"method": "r²SCAN", "program": "our DFT code", "energy_above_hull_meV_per_atom": 65, "magnetic_order": "ferromagnetic", "kind_of_order_is_decided_in_this_method": false}, "notes_on_the_results": {"notes": ["Within 1.5 eV of the Fermi level the density of states, per eV and atom and averaged over about 0.1 eV, is highest (1.32) at the lower end of that range. Within 1.5 eV of the Fermi level it is lowest (0.36) at the upper end of that range.", "The remaining notes are on the crystal's structure and ground state.", "The magnetic order is undecided, since the lowest states are too close to rank with confidence. DFT often gives a metal weak moments that the real one lacks, so this one's may not be real."]}, "run_times": {"this_property": ["Our DFT code, r²SCAN single point with density of states, 4 runs (10 atoms, 1,350-point k-mesh for the density of states, spin-polarised): from 82 s (256 k-points) to 2.2 min (720 k-points) on 16 vCPUs, summing to 7.5 min.", "Of these, the runs added for the analysis of the shells (methods run: r²SCAN) used 63 vCPU-minutes.", "Of these, the runs added for the analysis of the Fermi level (methods run: r²SCAN) used 58 vCPU-minutes.", "A calculation may also rest on runs that weren't added for it."]}}